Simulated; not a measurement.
{"formula": "Fe3InSnS2", "space_group": "R-3m", "property": "electric field gradients and quadrupole couplings", "method": {"name": "r²SCAN", "program": "dft", "known_error": "In our tests on 74 crystals, none a known magnet or with a U, 83 quadrupole couplings lay typically 10% from the measured ones, but small ones can be far off, and in four salts with nearly degenerate d orbitals Fe's Mössbauer splittings were mostly 1.6 to 3 times too large."}, "notes": ["The gradients are for atoms at rest. Vzz is the tensor's principal value of largest size. A coupling is the size of eQVzz/h, for the isotope's tabulated quadrupole moment Q (Stone, IAEA, INDC(NDS)-0833, 2021).", "Spin–orbit coupling is left out, which can move the gradients at and beside In and Sn. In our tests it moved some heavy elements' by next to nothing, and Bi's in Bi₂Se₃ by over half.", "The gradients are those of the magnetic state, whose order, uneven filling of the orbitals or slight distortion can give a site a gradient or an asymmetry that the structure's symmetry forbids. Where it makes a site's atoms differ, the largest is given. An NQR line leaves out the hyperfine field of that order, which would split it.", "The remaining notes are on the crystal's structure and ground state.", "r²SCAN can give a metal moments that are too large, or that the real one lacks, and can choose the wrong order.", "r²SCAN puts the magnetic metals Cr, Fe and Co too low in energy beside many of their compounds, so this crystal's energy above the hull may be too high."], "caution": "Some of these results are doubtful; see the notes after them.", "values": {"sites": {"Fe": {"Vzz_1e21_V_per_m2": 7.1, "asymmetry": 0.42}, "In": {"Vzz_1e21_V_per_m2": -26.6, "asymmetry": 0.0, "Vzz_axis": "along c", "isotope": "115In", "quadrupole_coupling_size_MHz": 497, "highest_NQR_line_MHz": 82.8}, "Sn": {"Vzz_1e21_V_per_m2": 42.4, "asymmetry": 0.0}, "S": {"Vzz_1e21_V_per_m2": 0.06, "asymmetry": 0.0, "isotope": "33S", "quadrupole_coupling_size_MHz": 0.105, "highest_NQR_line_MHz": 0.052}}}, "structure": {"cell": {"a": 5.436, "c": 13.907}, "sites": [["Fe", "9d", 0.5, 0, 0.5], ["In", "3a", 0, 0, 0], ["Sn", "3b", 0, 0, 0.5], ["S", "6c", 0, 0, 0.282]], "relaxed_in": "r²SCAN", "starting_structure": "a calculated one, made by putting other elements into a structure from the Materials Project or the Crystallography Open Database and relaxing it with the learned potential PET-OMat"}, "ground_state": {"method": "r²SCAN", "program": "dft", "energy_above_hull_meV_per_atom": 126, "magnetic_order": "ferromagnetic"}, "notes_on_the_results": {"notes": ["By Löwdin's projections, In's p orbital along the axis of Vzz holds 0.95 electrons, and the two across it 0.54 each on average. These counts move charge from anions to cations, so they compare only between sites with like neighbours, and to about 0.03 electron. In our tests such counts followed large changes of a gradient, but not always those of about 10%.", "At Fe, Sn and S, a coarser mesh of k-points may change the gradient by up to a quarter, or by 0.04 × 10²¹ V/m² where it is small."]}, "run_times": {"this_property": ["r²SCAN single point with electric field gradients, 2 runs (7 atoms, spin-polarised): 42 s (12×12×12 k-mesh) and 62 s (15×15×15 k-mesh) on 16 vCPUs (AMD EPYC).", "r²SCAN single point (7 atoms, 800 k-points, spin-polarised): 72 s on 4 vCPUs (AMD EPYC).", "Together these used 33 vCPU-minutes."]}}